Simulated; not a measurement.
{"formula": "Ba3Al2Sn2", "space_group": "Immm", "property": "surface energy and work function", "of": {"face": "(0 1 1)", "terminations": ["Ba, with Ba at 0.93 Å and Sn at 1.87 Å beneath it as cut", "Ba, with Sn at 0.93 Å beneath it as cut"]}, "method": {"name": "r²SCAN on a slab", "program": "dft", "known_error": "In our r²SCAN tests, work functions were 0.2 eV too low on average and up to 0.7 (37 faces of 16 crystals), and five elements' mean surface energies within 21% of measurement; compounds' are untested."}, "notes": ["The surface stress is rough: in our test on one face of a metal, it went from 0.8 to 1.9 N/m with the mesh and the thickness.", "The slab's two sides differ, so its energy and stress are their means, and any pair of numbers is in the order of the terminations.", "The slab is bare and stoichiometric. A learned potential (PET-OMat) chose its cut and starting positions, from which r²SCAN relaxed it, with its middle held. A reconstruction may have been missed, and no other thickness was tried.", "The values leave out spin–orbit coupling."], "structure": {"cell": {"a": 4.614, "b": 5.286, "c": 20.721}, "sites": [["Ba", "2a", 0, 0, 0], ["Ba", "4j", 0.5, 0, 0.182], ["Al", "4i", 0, 0, 0.4385], ["Sn", "4j", 0.5, 0, 0.3644]], "relaxed_in": "r²SCAN", "starting_structure": "a measured one from the Crystallography Open Database", "slab": {"atoms": 21, "thickness_A": 15.4, "surface_cell": {"a": 4.61, "b": 10.94, "gamma": 77.8}}}, "values": {"mean_surface_energy_J_per_m2": 0.75, "work_function_eV": [2.49, 2.33], "mean_tensile_surface_stress_averaged_over_directions_N_per_m": 0.4, "outer_atoms_move_out_from_slab_middle_A": [{"Ba": -0.28}, {"Ba": -0.21}]}, "ground_state": {"method": "r²SCAN", "program": "dft", "energy_above_hull_meV_per_atom": 0, "magnetic_order": "none"}, "notes_on_the_results": {"notes": ["The cut breaks 12.2 Ba–Al (3.63 to 3.73 Å), 12.2 Ba–Sn (3.64 to 3.86 Å) and 8.1 Ba–Ba (4.42 to 4.50 Å) bonds per nm², for the two new faces together.", "Another cut of this face gives 0.75 J/m²."]}, "run_times": {"this_property": ["The learned potential PET-OMat, first guess at the structure, which DFT may not use (7 atoms): 10 s on 4 vCPUs (AMD EPYC).", "The learned potential PET-OMat, screening and relaxations of candidate slabs, 3 runs (at most 112 atoms): from 39 s (1 face) to 2.9 min (13 faces) on 16 vCPUs (AMD EPYC), summing to 4.2 min.", "r²SCAN relaxation in a fixed cell, 5 runs (cell with vacuum): from 17 s (14 atoms, 56 k-points, 4 steps) to 2.4 min (56 atoms, 16 k-points, 5 steps) on 16 vCPUs (AMD EPYC), summing to 6.3 min.", "r²SCAN single point, 10 runs: from 14 s (14 atoms, 132 k-points, cell with vacuum) to 1.8 min (56 atoms, 36 k-points, cell with vacuum) on 16 vCPUs (AMD EPYC), summing to 7.2 min.", "Together these used 4.7 vCPU-hours.", "These runs were for 5 cuts of its faces together."]}}